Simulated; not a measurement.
{"formula": "La2MgNiO6", "space_group": "C2/m", "property": "Bader charges", "method": {"name": "r²SCAN+U (U = 2.4 eV on Ni), with Bader's analysis of the density", "program": "our DFT code", "known_error": "In our tests on over 100 crystals, our DFT code's and VASP's mean charges of an element differed by 0.01 e in the median, and by about 0.3 e at most, in perchlorates, where our DFT code's match a calculation with all the electrons."}, "notes": ["A Bader charge is not an oxidation state: in a salt it's usually smaller, and in an alloy it also counts how the atoms share the space.", "Our own script averages the atoms' charges, and gives any maximum of the density on a bond between two like atoms of a non-metal or metalloid to those atoms.", "The remaining notes are on the crystal's structure and ground state.", "In a compound of low-spin Fe, Co or Ni without moments, the gap in r²SCAN+U can be too wide as well as too narrow."], "structure": {"cell": {"a": 9.404, "b": 5.417, "c": 5.49, "beta": 125.39}, "sites": [["La", "4i", 0.2491, 0, 0.7461], ["Mg", "2a", 0, 0, 0], ["Ni", "2d", 0, 0.5, 0.5], ["O", "4i", 0.2603, 0, 0.2005], ["O", "8j", 0.032, 0.2585, 0.2935]], "relaxed_in": "r²SCAN+U (U = 2.4 eV on Ni)", "starting_structure": "a calculated one from the Alexandria database"}, "values": {"mean_charges_e": {"La": 2.15, "Mg": 1.75, "Ni": 1.56, "O": -1.27}, "mean_basin_volumes_Å3": {"La": 17.1, "Mg": 4.2, "Ni": 6.4, "O": 11.5}}, "ground_state": {"method": "r²SCAN+U", "program": "our DFT code", "energy_above_hull_meV_per_atom": 0, "magnetic_order": "none"}, "run_times": {"this_property": ["Our DFT code, r²SCAN+U single point with Bader charges (10 atoms, 7×7×7 k-mesh): 28 s on 4 vCPUs (AMD EPYC)."]}}